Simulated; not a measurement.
{"series": "Capture at the (+2/+1) level of defects on a site of In in zinc-blende InP", "what_changes": "the atom that is put in", "about": "These values are gathered from the members' own records, and the series may have further members that aren't given here. A pair of members is compared in the methods that have both. The methods disagree on it if two put it in opposite orders, each by more than any stated margin, and it's otherwise too close to tell if one is within that margin. Signs are counted likewise. A percentage is null where the mean size is within the margin. Agreement between methods doesn't show that they're right.", "quantities": [{"quantity": "the level above the valence band, in eV", "methods_and_checks": ["DFT, in supercells of 120 to 224 sites, with the screened hybrid HSE06, r²SCAN with 1/ε∞ of exact exchange (DD-r²SCAN), the middle-range hybrid HISS and plain r²SCAN. Each has its own band edges and its own curves, along the line between the two charges' minima. A small v is a vacancy. HSE06's levels passed their lab check, missing 55 measured ones, mostly in Si, Ge and GaN, by 0.13 eV on average (10% of the gap), while HISS's and r²SCAN's failed it. HSE06's differences within a host missed by 0.14 eV, nearly their own mean size, its only three in oxides were about 0.4 eV too shallow, and no gate oxide or silicon nitride was checked."], "members": [{"member": "P_In", "HSE06": 0.99, "DD-r²SCAN": 0.95, "HISS": 1.16, "r²SCAN": 0.69}, {"member": "As_In", "HSE06": 0.63, "DD-r²SCAN": 0.59, "HISS": 0.85}, {"member": "Nb_In", "DD-r²SCAN": 0.29, "HISS": 0.2}, {"member": "Tc_In", "note": "It's outside the gap in r²SCAN.", "HSE06": 0.03, "DD-r²SCAN": 0.14, "HISS": 0.06, "r²SCAN": -0.03}, {"member": "Rh_In", "HSE06": 0.14, "DD-r²SCAN": 0.19, "r²SCAN": 0.07}, {"member": "Sb_In", "HSE06": 0.86, "DD-r²SCAN": 0.83, "HISS": 1.09, "r²SCAN": 0.55}, {"member": "Ta_In", "HSE06": 0.55, "DD-r²SCAN": 0.57, "HISS": 0.57}, {"member": "Re_In", "DD-r²SCAN": 0.29, "HISS": 0.28, "r²SCAN": 0.09}, {"member": "Ir_In", "HSE06": 0.31, "DD-r²SCAN": 0.35, "HISS": 0.35, "r²SCAN": 0.19}, {"member": "Bi_In", "HSE06": 0.29, "HISS": 0.46, "r²SCAN": 0.02}]}, {"quantity": "the mean of the two charges' relaxation energies, in eV", "methods_and_checks": ["DFT, in supercells of 120 to 224 sites, with the screened hybrid HSE06, r²SCAN with 1/ε∞ of exact exchange (DD-r²SCAN), the middle-range hybrid HISS and plain r²SCAN. Each has its own band edges and its own curves, along the line between the two charges' minima. A small v is a vacancy. These missed their lab check: 20 in HSE06, mostly in GaN, were too large by 0.17 eV on average (53% of their mean), as an offset and not a factor, though changes within a host were good to 28%."], "members": [{"member": "P_In", "DD-r²SCAN": 0.43, "HISS": 0.56}, {"member": "As_In", "HSE06": 0.26, "r²SCAN": 0.24}, {"member": "Nb_In", "HSE06": 0.17}, {"member": "Tc_In", "HSE06": 0.11, "r²SCAN": 0.09}, {"member": "Rh_In", "HSE06": 0.19, "DD-r²SCAN": 0.18}, {"member": "Sb_In", "DD-r²SCAN": 0.28, "HISS": 0.31}, {"member": "Ta_In", "HISS": 0.18}, {"member": "Re_In", "HSE06": 0.11, "DD-r²SCAN": 0.11, "r²SCAN": 0.09}, {"member": "Ir_In", "HSE06": 0.18, "DD-r²SCAN": 0.17}, {"member": "Bi_In", "HSE06": 0.2, "DD-r²SCAN": 0.2, "HISS": 0.23, "r²SCAN": 0.17}]}, {"quantity": "the classical barrier to capturing an electron, in eV, where the level is in the gap and the curves give one under 2.5", "methods_and_checks": ["DFT, in supercells of 120 to 224 sites, with the screened hybrid HSE06, r²SCAN with 1/ε∞ of exact exchange (DD-r²SCAN), the middle-range hybrid HISS and plain r²SCAN. Each has its own band edges and its own curves, along the line between the two charges' minima. A small v is a vacancy. These missed their lab check: half of 16 in HSE06 were 0.12 to 2.3 eV where the measured activation energy is under 0.09, so a high one doesn't show that the real capture is slow."], "members": [{"member": "P_In", "note": "HSE06's, DD-r²SCAN's, HISS's and r²SCAN's rest on an extended curve.", "HSE06": 0.02, "r²SCAN": 0.02}, {"member": "As_In", "note": "HSE06's, DD-r²SCAN's, HISS's and r²SCAN's rest on an extended curve."}, {"member": "Nb_In", "note": "HSE06's, DD-r²SCAN's, HISS's and r²SCAN's rest on an extended curve."}, {"member": "Tc_In", "note": "HSE06's is over 2.5."}, {"member": "Rh_In", "note": "HSE06's, DD-r²SCAN's, HISS's and r²SCAN's rest on an extended curve."}, {"member": "Sb_In", "note": "HSE06's, DD-r²SCAN's, HISS's and r²SCAN's rest on an extended curve.", "HSE06": 0.05, "r²SCAN": 0.05}, {"member": "Ta_In", "note": "HSE06's, DD-r²SCAN's, HISS's and r²SCAN's rest on an extended curve."}, {"member": "Re_In", "note": "HSE06's, DD-r²SCAN's and r²SCAN's rest on an extended curve."}, {"member": "Ir_In", "note": "HSE06's, DD-r²SCAN's, HISS's and r²SCAN's rest on an extended curve."}, {"member": "Bi_In", "note": "HSE06's, DD-r²SCAN's, HISS's and r²SCAN's rest on an extended curve."}]}, {"quantity": "the classical barrier to capturing a hole, in eV, where the level is in the gap and the curves give one under 2.5", "methods_and_checks": ["DFT, in supercells of 120 to 224 sites, with the screened hybrid HSE06, r²SCAN with 1/ε∞ of exact exchange (DD-r²SCAN), the middle-range hybrid HISS and plain r²SCAN. Each has its own band edges and its own curves, along the line between the two charges' minima. A small v is a vacancy. These missed their lab check: half of 16 in HSE06 were 0.12 to 2.3 eV where the measured activation energy is under 0.09, so a high one doesn't show that the real capture is slow."], "members": [{"member": "P_In", "note": "r²SCAN's rests on an extended curve.", "DD-r²SCAN": 0.08, "HISS": 0.07, "r²SCAN": 0.04}, {"member": "As_In", "r²SCAN": 0.01}, {"member": "Nb_In", "HSE06": 0.01, "DD-r²SCAN": 0.03, "HISS": 0.0, "r²SCAN": 0.0}, {"member": "Tc_In", "HSE06": 0.01, "DD-r²SCAN": 0.0, "HISS": 0.01}, {"member": "Rh_In", "HSE06": 0.0, "DD-r²SCAN": 0.0, "HISS": 0.01, "r²SCAN": 0.01}, {"member": "Sb_In"}, {"member": "Ta_In"}, {"member": "Re_In", "HSE06": 0.03, "DD-r²SCAN": 0.09, "HISS": 0.05, "r²SCAN": 0.0}, {"member": "Ir_In", "HSE06": 0.03, "DD-r²SCAN": 0.06, "HISS": 0.03, "r²SCAN": 0.0}, {"member": "Bi_In", "HSE06": 0.02, "DD-r²SCAN": 0.01, "HISS": 0.08, "r²SCAN": 0.03}]}]}